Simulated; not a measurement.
{"formula": "CaBiO3", "space_group": "R3", "property": "piezoelectric response", "method": {"name": "r²SCAN, from the Berry phases and stresses of strained cells, the Born charges and the vibrations at Γ, at 0 K", "program": "dft", "known_error": "In our tests of r²SCAN on three crystals like wurtzite, d₃₃ was 2 to 20% from the measured one, and a soft crystal's coefficients, or those whose electrons' and atoms' parts largely cancel, can be much further off."}, "notes": ["The coefficients are the independent ones of one domain, in Voigt's notation, with x along a and y in the plane of a and b. e is for a held strain, and d for a free crystal.", "The values leave out spin–orbit coupling.", "The remaining notes are on the crystal's structure and ground state.", "The gap in r²SCAN is typically 20 to 30% too narrow, by our tests."], "structure": {"cell": {"a": 5.881, "c": 14.836}, "sites": [["Ca", "3a", 0, 0, 0], ["Ca", "3a", 0, 0, 0.2218], ["Bi", "3a", 0, 0, 0.5028], ["Bi", "3a", 0, 0, 0.7159], ["O", "9b", 0.0677, 0.3403, 0.7813], ["O", "9b", 0.0711, 0.6801, 0.2821]], "relaxed_in": "r²SCAN", "starting_structure": "a calculated one from the Open Quantum Materials Database"}, "values": {"largest_longitudinal_e_C_per_m2": 1.26, "largest_longitudinal_d_pC_per_N": 10.5, "largest_shear_d_pC_per_N": 19.1, "size_of_hydrostatic_d_pC_per_N": 9.4, "largest_longitudinal_g_mV_m_per_N": 60.5, "largest_thickness_coupling_k2_percent": 5.6, "largest_shear_thickness_coupling_k2_percent": 5.8, "largest_clamped_film_e31f_C_per_m2": 1.12, "largest_harvesting_figure_GPa": 7.6, "e_C_per_m2": {"e11": -0.66, "e14": -0.15, "e15": 0.42, "e22": -0.26, "e31": 1.01, "e33": 0.8}, "d_pC_per_N": {"d11": -7.8, "d14": -4.3, "d15": 7.9, "d22": -3.6, "d31": 2.9, "d33": 3.6}, "elastic_constants_GPa": {"C11": 178, "C12": 94.5, "C13": 63.2, "C33": 119, "C44": 50.4, "C14": -3.1, "C15": -2.9}}, "ground_state": {"method": "r²SCAN", "program": "dft", "energy_above_hull_meV_per_atom": 0, "magnetic_order": "none"}, "notes_on_the_results": {"notes": ["The longitudinal e is largest in size along (x, y, z) = (0.51, 0.67, 0.53), at +1.26 C/m². Of that, +0.09 comes from the electrons with the atoms held, and +1.17 from the atoms' shifts.", "A plate's most nearly longitudinal thickness vibration has a coupling k² of up to 5.6%, with the plate's normal along (x, y, z) = (0.50, 0.62, 0.60). Along it, the static permittivity with the cell held is 18.1, and the stiffness against stretching is 165 GPa. A shear thickness vibration's k² is up to 5.8%, with the normal along (x, y, z) = (0.02, 0.99, 0.14). Its motion is along (x, y, z) = (0.46, −0.15, 0.88), with an e of 0.69 C/m² in size and a stiffness at zero field of 49.2 GPa. The static permittivity along that normal is 17.9.", "In a film that its substrate holds in the plane, the transverse coefficient e₃₁,f, which is the charge on its faces for a stretch in the plane, is up to 1.12 C/m² in size, with the film's normal along (x, y, z) = (−0.37, 0.91, 0.15). With that normal, e₃₁,f is +1.12 C/m² for a stretch along (x, y, z) = (0.92, 0.35, 0.16), against +0.15 for one across that. Of the +1.12, +0.34 comes from the electrons with the atoms held, and +0.78 from the atoms' shifts, to which the vibration at 277 cm⁻¹ (87% O and 10% Ca, by kinetic energy) gives +0.42. The harvesting figure e₃₁,f²/ε is up to 7.6 GPa, with the normal along (x, y, z) = (−0.37, 0.91, 0.16), where the film's relative permittivity is 18.5.", "In size, the largest longitudinal d is 10.5 pC/N, along (x, y, z) = (0.58, 0.74, 0.34). The largest voltage coefficient g of a plate with electrodes on its faces, which is d over the free crystal's permittivity, both along its normal, is 60.5 mV m/N, along (x, y, z) = (0.58, 0.74, 0.34). The largest shear coefficient of any cut is 19.1 pC/N in size, with the field along (x, y, z) = (0.13, 0.99, 0.09), and the shear in a plane that contains the field. The hydrostatic coefficient, which is the polarisation that an equal pressure on all sides gives, is 9.4 pC/N in size. For a field along the polar axis, in whichever sense gives the larger result, the least of the three principal strain coefficients is 2.9 pC/N, so the crystal swells in every direction."]}, "run_times": {"this_property": ["r²SCAN DFPT Γ-point phonons, permittivity and Born charges with their ground state (10 atoms, 100 k-points, further k-points of its own for the field's response): 48 s on 16 vCPUs (AMD EPYC).", "r²SCAN single point with Berry-phase polarisation, 5 runs (10 atoms, 5×5×5 k-mesh): 15 to 40 s each on 4 vCPUs (AMD EPYC), summing to 2.7 min.", "Together these used 23 vCPU-minutes."]}}